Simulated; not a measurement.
{"formula": "C28H26N4O6", "space_group": "P-1", "property": "spin–orbit splittings at the band edges", "method": {"name": "r²SCAN with spin–orbit coupling", "program": "dft", "known_error": "In our tests on 11 semiconductors with no atom heavier than tellurium, r²SCAN's split-off energies were typically 5% under the measured ones (in Carrier and Wei, arXiv:cond-mat/0403409), while its gaps are usually too narrow, and its spin splittings have had only one test against measurement (Sakano et al., arXiv:1205.3005)."}, "notes": ["The bands, and so the gap, were made self-consistent with spin–orbit coupling, with no atom moved.", "The crystal has an inversion, which with time reversal keeps every level twofold, so no band's spins are split.", "Coordinates of k are in the reciprocal axes of the conventional cell.", "The remaining notes are on the crystal's structure and ground state.", "In a crystal of molecules, the gap in r²SCAN+rVV10 was typically 35 to 45% narrower than by G₀W₀ in our tests."], "structure": {"cell": {"a": 4.912, "b": 9.764, "c": 13.383, "alpha": 85.85, "beta": 82.58, "gamma": 85.65}, "sites": [["C", "2i", 0.0313, 0.4439, 0.0401], ["C", "2i", 0.0638, 0.2668, 0.6227], ["C", "2i", 0.0734, 0.1548, 0.112], ["C", "2i", 0.1458, 0.7368, 0.846], ["C", "2i", 0.1157, 0.7415, 0.4505], ["C", "2i", 0.1591, 0.392, 0.645], ["C", "2i", 0.1487, 0.1452, 0.6758], ["C", "2i", 0.2711, 0.7619, 0.5109], ["C", "2i", 0.3328, 0.3938, 0.7185], ["C", "2i", 0.3211, 0.1486, 0.7496], ["C", "2i", 0.388, 0.7188, 0.1516], ["C", "2i", 0.4056, 0.1826, 0.364], ["C", "2i", 0.416, 0.2726, 0.772], ["C", "2i", 0.4412, 0.7888, 0.5775], ["H", "2i", 0.0848, 0.702, 0.7769], ["H", "2i", 0.0974, 0.4867, 0.604], ["H", "2i", 0.0778, 0.0482, 0.6589], ["H", "2i", 0.1826, 0.6995, 0.1897], ["H", "2i", 0.2035, 0.8402, 0.0405], ["H", "2i", 0.3415, 0.7843, 0.8262], ["H", "2i", 0.2815, 0.1538, 0.3096], ["H", "2i", 0.3745, 0.5947, 0.9392], ["H", "2i", 0.308, 0.9345, 0.1248], ["H", "2i", 0.4089, 0.4908, 0.7338], ["H", "2i", 0.3832, 0.0523, 0.7884], ["H", "2i", 0.4537, 0.6333, 0.1041], ["H", "2i", 0.452, 0.1402, 0.9605], ["O", "2i", 0.1049, 0.1403, 0.0183], ["O", "2i", 0.2031, 0.0853, 0.1753], ["O", "2i", 0.2657, 0.4184, 0.0637], ["N", "2i", 0.1845, 0.623, 0.9187], ["N", "2i", 0.362, 0.8455, 0.0846]], "relaxed_in": "r²SCAN+rVV10", "starting_structure": "a measured one from the Crystallography Open Database"}, "values": {"r²SCAN_gap_without_the_coupling_eV": 2.56, "r²SCAN_gap_with_the_coupling_eV": 2.56, "valence_top_at": "near k = (0.5, 0.17, 0)", "conduction_bottom_at": "near k = (0, 0.33, 0.5)", "valence_spin_splitting_meV": 0, "valence_spin_splitting_coefficient_α_eV_Å": 0, "conduction_spin_splitting_meV": 0, "conduction_spin_splitting_coefficient_α_eV_Å": 0}, "ground_state": {"method": "r²SCAN+rVV10", "program": "dft", "energy_above_hull_meV_per_atom": 273, "magnetic_order": "none"}, "notes_on_the_results": {"notes": ["Without the coupling, neither edge is a threefold level that lies clear of the other bands, so no split-off energy is given.", "The remaining notes are on the crystal's structure and ground state.", "Its volume ends 6% smaller than in the measured structure from which it began. The calculation leaves out thermal and zero-point expansion."]}, "run_times": {"this_property": ["r²SCAN single point, 2 runs (64 atoms): 12 s (16 k-points) and 13 s (64 k-points) on 16 vCPUs.", "r²SCAN single point with band energies, 3 runs (64 atoms, 16 k-points): from 12 s (bands at 59 k-points) to 21 s (bands at 100 k-points) on 16 vCPUs, summing to 48 s.", "r²SCAN+SOC single point with band energies (64 atoms, 16 k-points, with a search for the band edges over many further k-points): 16 s on 16 vCPUs (AMD EPYC).", "Together these used 24 vCPU-minutes."]}}